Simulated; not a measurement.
{"formula": "Cu2HgSiS4", "space_group": "Pmn2_1", "property": "spin–orbit splittings at the band edges", "method": {"name": "r²SCAN with spin–orbit coupling", "program": "dft", "known_error": "In our tests on 11 semiconductors with no atom heavier than tellurium, r²SCAN's split-off energies were typically 5% under the measured ones (in Carrier and Wei, arXiv:cond-mat/0403409), while its gaps are usually too narrow, and its spin splittings have had only one test against measurement (Sakano et al., arXiv:1205.3005)."}, "notes": ["The bands, and so the gap, were made self-consistent with spin–orbit coupling, with no atom moved.", "The remaining notes are on the crystal's structure and ground state.", "r²SCAN puts Cu's and Ag's filled d levels too high, so such a compound's gap is typically 0.6 to 1.1 eV too narrow, and can close."], "caution": "Some of these results are doubtful; see the notes after them.", "structure": {"cell": {"a": 7.611, "b": 6.447, "c": 6.267}, "sites": [["Cu", "4b", 0.2489, 0.1734, 0], ["Hg", "2a", 0, 0.3479, 0.4949], ["Si", "2a", 0, 0.6812, 0.0056], ["S", "2a", 0, 0.3575, 0.0894], ["S", "2a", 0, 0.7117, 0.6648], ["S", "4b", 0.2228, 0.8407, 0.1362]], "relaxed_in": "r²SCAN", "starting_structure": "a calculated one from the Materials Project"}, "values": {"r²SCAN_gap_without_the_coupling_eV": 0.74, "r²SCAN_gap_with_the_coupling_eV": 0.73, "valence_top_at": "Γ", "conduction_bottom_at": "Γ", "valence_spin_splitting_meV": 1, "valence_spin_splitting_coefficient_α_eV_Å": 0.06, "conduction_spin_splitting_meV": 0, "conduction_spin_splitting_coefficient_α_eV_Å": "under 0.05"}, "ground_state": {"method": "r²SCAN", "program": "dft", "energy_above_hull_meV_per_atom": 0, "magnetic_order": "none"}, "notes_on_the_results": {"notes": ["r²SCAN's gap with the coupling, 0.73 eV, is well under HSE06's with spin–orbit coupling, 1.64, which can make the spin splittings many times too large.", "Without the coupling, neither edge is a threefold level that lies clear of the other bands, so no split-off energy is given.", "Spins at the valence edge: the band's two branches lie 1.0 meV apart. The edge lies 0.010 Å⁻¹ from Γ, where time reversal makes them meet, and under 1 meV higher than the band there. Near Γ they part by 2αk, with a linear coefficient α of 0.06 eV Å across [0 0 1] and next to nothing along it. The spins circle round the point at right angles to k, in Rashba's pattern. Their component along any one axis makes up at most 61% of their squared length, with each direction of k weighted by its splitting squared. But the spin–orbit field that splits the branches keeps less to one axis than the spins do, since they follow it more fully along some axes than along others. The field's share, which is the largest α² over the sum of α² along α's three principal axes, is 58%, and counts as the overall share.", "Spins at the conduction edge: the band's two branches lie within 1 meV of each other. Near Γ they have no splitting that is linear in k, or one with a coefficient under 0.05 eV Å."]}, "run_times": {"this_property": ["r²SCAN+SOC single point with band energies (16 atoms, 54 k-points, with a search for the band edges): 4.8 min on 16 vCPUs (AMD EPYC)."]}}